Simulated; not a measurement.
{"material": "amorphous SiO₂/largely crystalline HfO₂ with an oxide layer of 50% C and 50% Ta", "family": "dipole layers between amorphous silica and largely crystalline hafnia", "design": {"dopant": "Ta", "codopant": "C", "share": 50}, "added_cations_1e14_per_cm2": {"C": 3.63, "Ta": 3.63}, "method": "Learned potentials made this structure. NEP89 quenched the two films, and PET-MAD relaxed them, and then, with every mass set to 25 u, melted the middle of the stack at 5000 K, held it at 3200 K for 4.5 ps, cooled it to 1400 K in 9 ps and then to 100 K, and relaxed it. r²SCAN at 500 eV (PAW, Γ point, dipole correction) then relaxed it for up to 12 steps, towards 0.12 eV/Å. Atoms tagged 0 stayed where the potentials put them, and those tagged 2 moved as one body. The undoped stacks' and crystalline oxides' values were calculated beforehand in the DFT code, with the same PAW files. A threshold shift is the vacuum step of a blank, which is the same stack with a layer of HfO₂, less this stack's. In trials with C alone, no chain of bonds joined the silica to the hafnia in 12 of 16 cells. The shift of such a cell is that of two separate faces with the oxide between them, and not of a bonded gate stack. About half of the carbon was free CO₂.", "check_against_measurements": "This method missed its check: for six elements, differences between mean shifts were 0.32 V off, where 0.25 was allowed and predicting no change gives 0.44. That supports a large change's direction, and not its size. The other quantities are unchecked.", "limits": "There is no silicon channel, gate metal or fixed charge, and the layer was put at the interface by hand. The potentials have no explicit long-range electrostatics. PET-MAD's energies favour large dipoles more than r²SCAN's do, so it probably exaggerates differences between layers. The slab's free faces can set its gap. The melt's height is fixed by an assumed volume for each oxide, which the added thickness mostly repeats.", "note": "This is one small glass. Its step scatters from glass to glass by 0.6 to 1.2 V, depending on the layer, so only the mean of many is a prediction. A state's shares are as the DFT code divides it among the atoms, and another division would give other shares.", "zero_of_the_shifts": "The blank only adds HfO₂ to HfO₂, which should shift nothing, yet its vacuum step lies 0.26 ± 0.05 V from that of the stack with no layer, for an unknown cause. So the zero of these shifts is unsure by about that much, and those from the blank were mostly more negative than the measured ones.", "threshold_shift_of_all_cells_V": {"mean": -0.28, "standard_error": 0.088, "cells": 122, "mean_from_the_stack_with_no_layer": -0.017}, "r2SCAN": {"vacuum_step_hafnia_less_silica_eV": 0.546, "slab_gap_eV": 2.876, "highest_filled_state_shares": {"O": 0.95, "Si": 0.0, "Hf": 0.05, "C": 0.0, "Ta": 0.0}, "lowest_empty_state_shares": {"O": 0.45, "Si": 0.06, "Hf": 0.0, "C": 0.48, "Ta": 0.0}, "threshold_shift_V": -2.323, "largest_force_left_eV_per_angstrom": 0.078, "dopants": {"C": {"effective_coordination_number": 2.89, "oxygen_bond_angstrom": 1.276, "share_of_its_oxygens_on_Si": 0.42, "share_of_its_oxygens_on_Hf": 0.33}, "Ta": {"effective_coordination_number": 4.57, "oxygen_bond_angstrom": 1.899, "share_of_its_oxygens_on_Si": 0.28, "share_of_its_oxygens_on_Hf": 0.61}}, "Si_O_Si_bridges": 42, "oxygens_on_one_Si": 12, "O_O_bonds": 0}, "structure_from_the_learned_potentials": {"cell_angstrom": [10.5, 10.5, 30.0], "elements": "O O Si O Si Si Si O O O O Si O O O O O O O Si O Si O Si O Si Si O O Si O Si O O O O O Si O O Si O Si Si O O Si O O O O Si Si O O O Si O Si O O O O O O O O Si O Si Si O O O O O Hf O O Hf Hf Hf O O Hf O O O O O Hf O O Hf Hf Hf Hf O O O O O Hf O Hf O O O Hf O O O O O O O Hf Hf Hf Hf Hf O Hf Hf O O O O O O Hf O O Hf O O O Hf O O Hf O O O O O O C Ta O O O C O O Ta Ta C O O O O O O C O O O Ta O", "tags": "10101110010010010110101010010010010000111011101000000100111001110110001011212111111121122221121212111121122121122222111111212111111121111221111111111111111111111111111111", "positions_angstrom": [[3.532, 1.427, 9.91], [4.858, 1.587, 7.485], [4.904, 6.733, 9.397], [4.294, 5.002, 6.563], [0.39, 3.72, 11.361], [3.991, 1.859, 11.416], [4.678, 0.43, 15.894], [9.667, 4.363, 5.968], [8.791, 8.791, 8.111], [1.614, 4.622, 10.861], [9.619, 6.216, 7.631], [8.195, 3.984, 6.588], [4.015, 5.664, 10.239], [8.882, 0.385, 5.016], [7.023, 5.058, 6.232], [9.798, 4.848, 12.056], [2.601, 3.229, 5.752], [3.339, 0.821, 12.484], [5.65, 1.732, 11.43], [2.325, 1.642, 5.852], [2.791, 8.611, 13.14], [7.65, 1.052, 5.862], [4.378, 10.002, 14.59], [9.894, 7.629, 8.367], [9.86, 0.79, 17.222], [5.708, 5.776, 6.82], [1.197, 8.036, 6.092], [0.803, 7.138, 12.491], [0.794, 8.129, 7.689], [0.125, 5.529, 6.537], [4.976, 9.491, 12.019], [8.999, 10.402, 8.117], [2.305, 1.253, 7.456], [0.945, 1.062, 20.853], [0.942, 1.291, 5.11], [7.701, 0.554, 7.414], [5.988, 5.991, 8.408], [3.509, 1.893, 8.362], [7.438, 9.578, 11.15], [9.954, 9.249, 11.714], [3.148, 4.916, 11.379], [0.524, 9.231, 5.239], [6.253, 8.594, 11.662], [3.84, 9.866, 13.087], [5.771, 7.626, 10.435], [8.339, 3.732, 8.185], [2.203, 7.108, 13.358], [3.242, 3.494, 8.372], [4.696, 9.592, 6.928], [5.389, 7.23, 6.158], [7.774, 2.646, 5.809], [4.857, 0.524, 6.227], [4.173, 8.086, 6.836], [8.788, 6.776, 11.789], [3.883, 7.493, 8.33], [3.593, 0.827, 5.243], [8.48, 3.572, 9.74], [1.861, 10.108, 18.349], [10.207, 7.707, 11.491], [1.544, 5.079, 7.197], [6.196, 0.616, 5.329], [8.997, 1.003, 12.368], [3.707, 3.426, 11.707], [10.309, 7.363, 9.92], [0.556, 6.672, 5.471], [9.18, 0.343, 9.687], [3.072, 5.916, 12.658], [10.387, 0.167, 5.596], [2.803, 8.039, 5.975], [2.924, 4.26, 6.967], [8.85, 10.369, 11.234], [10.269, 0.291, 7.207], [4.974, 2.79, 21.907], [8.474, 1.066, 22.091], [6.059, 4.515, 23.16], [1.673, 2.557, 18.343], [1.784, 6.262, 24.137], [7.424, 6.394, 20.414], [8.511, 6.208, 15.062], [1.434, 6.389, 20.277], [6.495, 6.226, 18.588], [8.692, 4.453, 16.201], [5.35, 4.548, 18.267], [8.49, 7.911, 22.191], [9.469, 1.013, 23.915], [9.31, 2.63, 19.675], [3.753, 1.111, 20.239], [6.057, 1.015, 23.167], [8.255, 2.763, 24.261], [3.114, 8.013, 24.098], [6.947, 6.268, 22.542], [5.741, 1.595, 15.646], [3.362, 1.346, 16.292], [1.784, 9.759, 24.14], [3.934, 7.994, 22.131], [6.947, 2.764, 22.542], [1.712, 2.788, 20.323], [8.253, 6.257, 24.257], [9.947, 6.279, 19.619], [7.388, 8.967, 15.506], [9.856, 9.823, 19.67], [0.653, 4.44, 20.632], [9.471, 4.514, 23.902], [2.576, 9.811, 22.259], [5.213, 3.089, 19.794], [3.11, 1.011, 24.088], [0.032, 2.755, 23.198], [8.511, 2.502, 16.857], [6.947, 9.765, 22.545], [8.572, 4.564, 22.135], [4.988, 6.274, 21.684], [8.252, 9.759, 24.268], [0.032, 6.261, 23.201], [0.031, 9.759, 23.21], [6.056, 8.015, 23.169], [0.744, 4.508, 24.974], [4.029, 4.577, 22.312], [4.052, 0.977, 22.308], [1.503, 1.088, 17.137], [8.939, 4.527, 20.086], [4.811, 3.101, 16.639], [5.059, 9.919, 17.121], [9.469, 8.013, 23.91], [8.99, 8.017, 20.182], [3.112, 4.515, 24.086], [2.911, 8.026, 20.377], [2.571, 2.733, 22.3], [0.471, 8.039, 20.921], [6.925, 3.804, 20.534], [8.081, 5.012, 18.077], [5.365, 10.465, 19.436], [5.015, 9.733, 21.51], [0.744, 1.013, 24.984], [8.553, 0.826, 19.957], [7.441, 9.526, 20.61], [7.336, 0.052, 18.283], [3.458, 4.122, 20.322], [1.783, 2.76, 24.135], [0.743, 8.008, 24.982], [6.475, 1.36, 20.358], [1.445, 9.744, 20.275], [8.153, 7.836, 18.221], [0.152, 4.839, 16.521], [2.485, 6.182, 22.203], [6.206, 6.983, 16.577], [5.124, 1.885, 18.225], [9.993, 3.186, 10.119], [6.579, 2.672, 11.424], [7.021, 7.224, 14.829], [4.675, 3.895, 14.564], [8.793, 0.961, 15.27], [0.684, 2.661, 12.484], [9.044, 1.405, 16.461], [9.306, 3.453, 14.46], [5.865, 5.706, 14.098], [1.823, 5.605, 16.562], [9.999, 1.865, 13.898], [8.929, 5.549, 11.443], [1.998, 6.717, 14.933], [7.311, 2.573, 10.275], [6.799, 3.486, 12.272], [1.942, 6.343, 18.243], [5.709, 8.275, 18.84], [6.721, 7.856, 13.024], [5.674, 4.612, 14.728], [6.503, 4.261, 15.711], [8.222, 5.102, 10.467], [3.063, 4.289, 16.541], [6.876, 8.963, 17.381], [0.852, 1.422, 15.055]]}, "structure_after_r2SCAN": {"cell_angstrom": [10.5, 10.5, 30.0], "elements": "O O Si O Si Si Si O O O O Si O O O O O O O Si O Si O Si O Si Si O O Si O Si O O O O O Si O O Si O Si Si O O Si O O O O Si Si O O O Si O Si O O O O O O O O Si O Si Si O O O O O Hf O O Hf Hf Hf O O Hf O O O O O Hf O O Hf Hf Hf Hf O O O O O Hf O Hf O O O Hf O O O O O O O Hf Hf Hf Hf Hf O Hf Hf O O O O O O Hf O O Hf O O O Hf O O Hf O O O O O O C Ta O O O C O O Ta Ta C O O O O O O C O O O Ta O", "tags": "10101110010010010110101010010010010000111011101000000100111001110110001011212111111121122221121212111121122121122222111111212111111121111221111111111111111111111111111111", "positions_angstrom": [[3.538, 1.436, 9.894], [4.858, 1.587, 7.485], [4.899, 6.742, 9.378], [4.294, 5.002, 6.563], [0.322, 3.788, 11.275], [3.889, 1.949, 11.405], [4.514, 0.595, 15.585], [9.667, 4.363, 5.968], [8.791, 8.791, 8.111], [1.518, 4.693, 10.707], [9.619, 6.216, 7.631], [8.195, 3.984, 6.588], [4.003, 5.689, 10.202], [8.882, 0.385, 5.016], [7.023, 5.058, 6.232], [9.739, 4.938, 11.941], [2.601, 3.229, 5.752], [3.155, 0.934, 12.42], [5.537, 1.828, 11.542], [2.325, 1.642, 5.852], [2.565, 8.735, 12.938], [7.65, 1.052, 5.862], [4.281, 10.026, 14.362], [9.894, 7.629, 8.367], [9.674, 1.117, 17.045], [5.708, 5.776, 6.82], [1.197, 8.036, 6.092], [0.568, 7.235, 12.494], [0.794, 8.129, 7.689], [0.125, 5.529, 6.537], [4.695, 9.574, 11.728], [8.999, 10.402, 8.117], [2.305, 1.253, 7.456], [0.752, 1.291, 20.454], [0.942, 1.291, 5.11], [7.701, 0.554, 7.414], [5.988, 5.991, 8.408], [3.509, 1.893, 8.362], [7.176, 9.873, 10.886], [9.599, 9.264, 11.7], [3.03, 4.999, 11.29], [0.524, 9.231, 5.239], [6.081, 8.817, 11.458], [3.651, 9.942, 12.9], [5.761, 7.715, 10.309], [8.339, 3.732, 8.185], [2.022, 7.236, 13.237], [3.242, 3.494, 8.372], [4.696, 9.592, 6.928], [5.389, 7.23, 6.158], [7.774, 2.646, 5.809], [4.857, 0.524, 6.227], [4.173, 8.086, 6.836], [8.59, 6.787, 11.696], [3.883, 7.493, 8.33], [3.593, 0.827, 5.243], [8.367, 3.551, 9.741], [1.684, 10.249, 18.01], [9.981, 7.753, 11.481], [1.544, 5.079, 7.197], [6.196, 0.616, 5.329], [8.83, 1.134, 12.212], [3.581, 3.512, 11.613], [10.243, 7.402, 9.927], [0.556, 6.672, 5.471], [9.192, 0.402, 9.641], [2.873, 6.056, 12.503], [10.387, 0.167, 5.596], [2.803, 8.039, 5.975], [2.924, 4.26, 6.967], [8.656, 10.47, 11.133], [10.269, 0.291, 7.207], [4.794, 3.005, 21.501], [8.281, 1.279, 21.699], [5.86, 4.735, 22.768], [1.507, 2.785, 17.976], [1.585, 6.481, 23.745], [7.256, 6.623, 20.044], [8.443, 6.389, 14.767], [1.243, 6.609, 19.962], [6.284, 6.44, 18.262], [8.544, 4.664, 15.925], [5.164, 4.763, 17.84], [8.27, 8.157, 21.807], [9.27, 1.232, 23.522], [9.117, 2.885, 19.328], [3.622, 1.332, 19.836], [5.858, 1.234, 22.775], [8.056, 2.982, 23.869], [2.915, 8.233, 23.706], [6.748, 6.487, 22.15], [5.528, 1.767, 15.196], [3.181, 1.468, 15.952], [1.586, 9.978, 23.748], [3.749, 8.212, 21.759], [6.749, 2.984, 22.15], [1.515, 3.029, 19.956], [8.054, 6.477, 23.865], [9.783, 6.516, 19.24], [7.377, 9.136, 15.218], [9.679, 10.024, 19.314], [0.45, 4.665, 20.292], [9.272, 4.733, 23.51], [2.39, 10.041, 21.871], [5.023, 3.307, 19.389], [2.911, 1.231, 23.696], [-0.166, 2.975, 22.806], [8.217, 2.727, 16.607], [6.749, 9.985, 22.153], [8.357, 4.788, 21.751], [4.799, 6.496, 21.274], [8.054, 9.979, 23.875], [-0.167, 6.48, 22.809], [-0.168, 9.978, 22.818], [5.858, 8.234, 22.776], [0.546, 4.728, 24.582], [3.848, 4.789, 21.93], [3.856, 1.21, 21.93], [1.349, 1.247, 16.852], [8.75, 4.775, 19.719], [4.682, 3.31, 16.24], [4.934, 10.134, 16.833], [9.271, 8.233, 23.518], [8.813, 8.235, 19.819], [2.913, 4.734, 23.694], [2.708, 8.249, 20.015], [2.394, 2.942, 21.912], [0.269, 8.254, 20.613], [6.701, 4.086, 20.126], [7.89, 5.246, 17.736], [5.232, 10.677, 19.103], [4.828, 9.953, 21.124], [0.545, 1.233, 24.592], [8.412, 1.062, 19.578], [7.225, 9.769, 20.204], [7.224, 0.268, 17.899], [3.27, 4.331, 19.935], [1.584, 2.98, 23.743], [0.544, 8.227, 24.59], [6.335, 1.614, 19.958], [1.247, 9.946, 19.946], [7.988, 8.022, 17.862], [-0.016, 4.984, 16.307], [2.311, 6.4, 21.828], [6.03, 7.17, 16.196], [4.989, 2.109, 17.804], [9.883, 3.191, 10.099], [6.515, 2.702, 11.459], [6.946, 7.406, 14.553], [4.545, 4.176, 14.164], [8.593, 1.151, 15.092], [0.638, 2.729, 12.379], [8.82, 1.656, 16.266], [9.28, 3.578, 14.276], [5.853, 5.897, 13.652], [1.677, 5.693, 16.338], [9.852, 1.945, 13.732], [8.798, 5.567, 11.369], [1.878, 6.89, 14.804], [7.142, 2.594, 10.235], [6.875, 3.473, 12.298], [1.859, 6.455, 17.981], [5.559, 8.439, 18.476], [6.636, 8.179, 12.803], [5.587, 4.836, 14.318], [6.39, 4.457, 15.306], [8.079, 5.073, 10.43], [2.896, 4.366, 16.158], [6.752, 9.182, 17.047], [0.696, 1.365, 14.808]]}, "run_times": ["melt and quench of 2 cells with the learned potential PET-MAD, 64 runs (170 atoms): 2,721 to 7,234 s each on 4 vCPUs (AMD EPYC, Intel Xeon).", "r²SCAN relaxation, 125 runs (170 atoms): 143 to 1,451 s each on 16 vCPUs (AMD EPYC, Intel Xeon).", "HSE06 single point, 4 runs (170 atoms): 526 to 774 s each on 16 vCPUs (AMD EPYC, Intel Xeon)."]}